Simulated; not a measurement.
{"formula": "KAuGeS3", "space_group": "P2_1/c", "property": "effective masses", "method": {"name": "r²SCAN+rVV10 without spin–orbit coupling or phonons, as the bare bands' conductivity masses, averaged over each edge's carriers at 300 K", "program": "The DFT code and BoltzTraP2 26.3.1", "known_error": "We have no test on bands as narrow as its holes', whose masses depend strongly on the functional, and whose real carriers often hop as small polarons, while in our tests the electrons' masses of 12 semiconductors were 8% off HSE06's."}, "notes": ["A carrier's mass is the harmonic mean over directions.", "The distance to the next band is the least at one k-point, among the states within 0.1 eV of the edge.", "Spin–orbit coupling on its heavy atoms can change the masses markedly.", "Coordinates of k are in the reciprocal axes of the conventional cell.", "The remaining notes are on the crystal's structure and ground state.", "The gap in r²SCAN+rVV10 is typically 20 to 30% too narrow, by our tests.", "With spin–orbit coupling a gap in r²SCAN+rVV10 is usually too narrow, so it needn't be nearer the real one than the gap without."], "caution": "The crystal's structure or ground state is in some doubt; see the notes after the results.", "values": {"electron_mass_mₑ": 1.9, "electron_masses_by_direction_mₑ": {"normal to the bc plane": 1.5, "along b": 1.8, "along c": 2.6}, "electron_density_of_states_mass_mₑ": 2.2, "effective_density_of_conduction_states_at_300_K_per_cm3": 8e+19, "conduction_bottom_at": "zone-boundary point k = (0.5, 0, 0)", "distance_to_the_next_conduction_band_eV": 0.02, "hole_mass_mₑ": 4.0, "hole_masses_by_direction_mₑ": {"along b": 2.1, "at 9° from [101]": 6.4, "at 3° from [10−1]": 8.7}, "hole_density_of_states_mass_mₑ": 4.1, "effective_density_of_valence_states_at_300_K_per_cm3": 2.1e+20, "valence_top_at": "Γ", "distance_to_the_next_valence_band_eV": 0.0}, "structure": {"cell": {"a": 10.616, "b": 11.01, "c": 11.653, "beta": 119.13}, "sites": [["K", "4e", 0.0887, 0.23, 0.1233], ["K", "4e", 0.3722, 0.7348, 0.7021], ["Au", "4e", 0.0123, 0.5911, 0.1396], ["Au", "4e", 0.0158, 0.583, 0.6803], ["Ge", "4e", 0.334, 0.5012, 0.4186], ["Ge", "4e", 0.3359, 0.0045, 0.4455], ["S", "4e", 0.1823, 0.5026, 0.4991], ["S", "4e", 0.2071, 0.6638, 0.8678], ["S", "4e", 0.2138, 0.1723, 0.4274], ["S", "4e", 0.2326, 0.5025, 0.2024], ["S", "4e", 0.4773, 0.0269, 0.3501], ["S", "4e", 0.499, 0.1506, 0.9916]], "relaxed_in": "r²SCAN+rVV10", "starting_structure": "a measured one from the Crystallography Open Database"}, "ground_state": {"method": "r²SCAN+rVV10", "program": "dft", "energy_above_hull_meV_per_atom": 0, "magnetic_order": "none"}, "notes_on_the_results": {"notes": ["The remaining notes are on the crystal's structure and ground state.", "The ground state's band edges weren't searched for again with spin–orbit coupling, so its gap with that may be too wide."]}, "run_times": {"this_property": ["r²SCAN+rVV10 single point with band energies, 6 runs (48 atoms, 12 k-points): from 34 s (bands at 12 k-points) to 13 min (bands at 320 k-points) on 16 vCPUs, summing to 24 min.", "BoltzTraP2, band interpolation and Boltzmann transport (48 atoms, 16 bands, 395 irreducible k-points): 9 s on 4 vCPUs (AMD EPYC).", "Together these used 6.5 vCPU-hours."]}}